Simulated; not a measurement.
{"formula": "CuZnGa3", "space_group": "C2/m", "property": "Bader charges", "method": {"name": "r²SCAN, with Bader's analysis of the density", "program": "our DFT code", "known_error": "In our tests on over 100 crystals, our DFT code's and VASP's mean charges of an element differed by 0.01 e in the median, and by about 0.3 e at most, in perchlorates, where our DFT code's match a calculation with all the electrons."}, "notes": ["A Bader charge is not an oxidation state: in a salt it's usually smaller, and in an alloy it also counts how the atoms share the space.", "Our own script averages the atoms' charges, and gives any maximum of the density on a bond between two like atoms of a non-metal or metalloid to those atoms.", "Electrons between the atoms, as in an electride, count as an atom's unless the density has a maximum there."], "structure": {"cell": {"a": 8.273, "b": 7.783, "c": 5.861, "beta": 119.4}, "sites": [["Cu", "4i", 0.2439, 0, 0.4924], ["Zn", "4i", 0.4144, 0, 0.2401], ["Ga", "4i", 0.0942, 0, 0.7774], ["Ga", "8j", 0.1656, 0.253, 0.1937]], "relaxed_in": "r²SCAN", "starting_structure": "a calculated one from the Alexandria database"}, "values": {"mean_charges_e": {"Cu": -0.38, "Zn": 0.17, "Ga": 0.07}, "mean_basin_volumes_Å3": {"Cu": 14.5, "Zn": 15.6, "Ga": 17.4}}, "ground_state": {"method": "r²SCAN", "program": "our DFT code", "energy_above_hull_meV_per_atom": 107, "magnetic_order": "none"}, "run_times": {"this_property": ["Our DFT code, r²SCAN single point with Bader charges (10 atoms, 567 k-points): 27 s on 16 vCPUs (Intel Xeon)."]}}